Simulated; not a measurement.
{"formula": "Zr5AgPb3", "space_group": "P6_3/mcm", "property": "plasma frequency and Fermi velocity", "method": {"name": "r²SCAN", "program": "The DFT code and BoltzTraP2 26.3.1", "known_error": "In our tests on 28 metals, its plasma frequencies missed the measured ones by 13% in the median and were mostly too high, most of all in the magnets Fe and FeSn, at 1.7 and 2.6 times the measured."}, "notes": ["BoltzTraP2 interpolated the bands from 768 irreducible k-points. The sums over the Fermi surface are at 300 K, without spin–orbit coupling. The plasma frequency is Drude's, unscreened. All electrons are taken to have one mean free path λ, which isn't calculated. Correlations that make electrons heavier are left out."], "values": {"plasma_frequency_eV": 2.55, "rms_fermi_velocity_1e5_m_per_s": 2.56, "resistivity_times_mean_free_path_1e-16_ohm_m2": 21.6, "lowest_plasma_frequency_eV": 1.68, "highest_plasma_frequency_eV": 3.72, "resistivity_times_mean_free_path_along_best_axis_1e-16_ohm_m2": 10.9, "resistivity_times_mean_free_path_along_worst_axis_1e-16_ohm_m2": 42.6}, "structure": {"cell": {"a": 8.839, "c": 5.971}, "sites": [["Zr", "4d", "1/3", "2/3", 0], ["Zr", "6g", 0.2796, 0, 0.25], ["Ag", "2b", 0, 0, 0], ["Pb", "6g", 0.622, 0, 0.25]], "relaxed_in": "r²SCAN", "starting_structure": "a calculated one from the Materials Project"}, "ground_state": {"method": "r²SCAN", "program": "dft", "energy_above_hull_meV_per_atom": 0, "magnetic_order": "none"}, "notes_on_the_results": {"notes": ["The plasma frequency is 1.68 eV in the ab plane and 3.72 along c, with a root mean square of 2.55. On their own k-mesh, these sums have 0.85 states per eV and atom at the Fermi level.", "The resistivity times λ is 42.6 × 10⁻¹⁶ Ω m² in the ab plane and 10.9 along c, with a harmonic mean of 21.6."]}, "run_times": {"this_property": ["r²SCAN single point with band energies, 9 runs (18 atoms, 175 k-points): from 11 s (bands at 30 k-points) to 66 s (bands at 768 k-points) on 16 vCPUs (AMD EPYC), summing to 5.8 min.", "BoltzTraP2, band interpolation and Boltzmann transport, 5 runs (18 atoms): from 3 s (12 bands, 30 irreducible k-points) to 8 s (12 bands, 768 irreducible k-points) on 4 vCPUs (Intel Xeon), summing to 21 s.", "Together these used 94 vCPU-minutes."]}}